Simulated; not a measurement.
{"formula": "CsK2InBi2", "space_group": "Ibam", "property": "orbital make-up of the electronic states", "method": {"name": "r²SCAN+rVV10, with Löwdin's projections of the states", "program": "our DFT code", "known_error": "In our tests on 61 crystals, our DFT code and VASP agreed within 0.05 eV on a centre and 1 point on a share nine times in ten, but another choice of orbitals often changes a share by 10 to 60% of itself, and typically moves a centre by 0.1 eV, or by 0.3 for an early metal's d and 0.7 for a metal's p."}, "notes": ["Our DFT code projects the states on free atoms' orbitals, made orthogonal by Löwdin's method, and our own script averages over energy, so counts and shares are approximate.", "A shell's centre is the mean energy of the middle 80% of its filled states, over all its element's atoms, and its marks are the means around their 10% and 90% points. Its count includes its share of the bonds, so a formally empty shell has one too.", "Energies are from the valence-band top, and states are counted down to −17 eV. A shell may have gaps between its marks, so its centre is a mean and needn't be a level. Weight in a distant band can pull a mark far out, and the centre too.", "The shares of the highest filled and the lowest empty state are means over any states that are degenerate with them. Those within 0.3 eV can differ, since a flatter band nearby can outweigh that state.", "The empty d shell of Cs isn't projected on, so the other atoms' shares take in part of that weight.", "These states are calculated without spin–orbit coupling, which would split Bi 6p, Cs 5p and In 5p, and could mix or swap the make-up of the band edges.", "The remaining notes are on the crystal's structure and ground state.", "The ground state's two gaps alone don't show whether spin–orbit coupling has inverted the bands.", "Without spin–orbit coupling, the gap in r²SCAN+rVV10 of a compound of Pb, Bi or Po can be far wider than the real one, as it is in PbTe and Bi₂Te₃.", "With spin–orbit coupling a gap in r²SCAN+rVV10 is usually too narrow, unless the bands are inverted, so it needn't be nearer the real one than the gap without."], "caution": "Some of these results are doubtful; see the notes after them.", "values": {"filled_shells": {"Cs 5p": {"electrons_per_atom": 6.0, "centre_eV": -9.94, "lower_mark_eV": -10.6, "upper_mark_eV": -9.5}, "K 3p": {"electrons_per_atom": 6.0, "centre_eV": -14.89, "lower_mark_eV": -14.9, "upper_mark_eV": -14.8}, "In 5s": {"electrons_per_atom": 1.2, "centre_eV": -4.99, "lower_mark_eV": -8.9, "upper_mark_eV": -4.4}, "In 5p": {"electrons_per_atom": 1.9, "centre_eV": null, "lower_mark_eV": null, "upper_mark_eV": -0.9}, "Bi 6s": {"electrons_per_atom": 1.7, "centre_eV": -9.91, "lower_mark_eV": -10.6, "upper_mark_eV": -7.6}, "Bi 6p": {"electrons_per_atom": 4.1, "centre_eV": -1.03, "lower_mark_eV": -3.5, "upper_mark_eV": -0.2}}, "shares_within_0.3_eV_of_the_valence_band_top_percent": {"Bi 6p": 90, "In 5p": 2, "the rest": 8}, "shares_within_0.3_eV_of_the_conduction_band_bottom_percent": {"Bi 6p": 23, "Bi 6s": 15, "In 5s": 3, "the rest": 59}, "shares_of_the_highest_filled_state_percent": {"Bi 6p": 92, "In 5p": 1, "the rest": 7}, "shares_of_the_lowest_empty_state_percent": {"Bi 6s": 18, "Bi 6p": 9, "In 5s": 3, "the rest": 70}}, "structure": {"cell": {"a": 9.586, "b": 14.471, "c": 7.719}, "sites": [["Cs", "4a", 0, 0, 0.25], ["K", "8j", 0.1703, 0.3247, 0], ["In", "4b", 0.5, 0, 0.25], ["Bi", "8j", 0.1818, 0.602, 0]], "relaxed_in": "r²SCAN+rVV10", "starting_structure": "a calculated one from the Alexandria database"}, "ground_state": {"method": "r²SCAN+rVV10", "program": "our DFT code", "energy_above_hull_meV_per_atom": 45, "magnetic_order": "none"}, "repeats": [{"of": "the analysis of the shells", "report": ["Where the record gives no value, any figure that this repeat has for it isn't a value either.", "Our own script projected VASP's r²SCAN+rVV10 states of our DFT code's structure on free atoms' orbitals, made orthogonal by Löwdin's method, so counts and shares are approximate.", "Filled states per atom, of the shells that this analysis covers, with their centre, and in brackets their mean energies around the 10% and the 90% mark: Cs 5p, 6.0 electrons at −9.93 eV (−10.57 to −9.46); K 3p, 6.0 electrons at −14.91 eV (−14.94 to −14.81); In 5s, 1.2 electrons at −4.99 eV (−8.88 to −4.42); In 5p, 1.9 electrons at −3.06 eV (−10.07 to −0.85); Bi 6s, 1.7 electrons at −9.93 eV (−10.60 to −7.58); Bi 6p, 4.1 electrons at −1.04 eV (−3.57 to −0.20).", "Energies are from the valence-band top, and states are counted down to −17 eV. A shell may have gaps between its marks, and a little weight in a distant band can pull either one far out.", "The highest energy at which Cs 5p holds most of the states is −9.35 eV, and the next band begins 4.40 eV above that. The highest energy at which K 3p holds most of the states is −14.85 eV, and the next band begins 0.05 eV above that."]}, {"of": "the analysis of the band edges", "report": ["Where the record gives no value, any figure that this repeat has for it isn't a value either.", "Our own script projected VASP's r²SCAN+rVV10 states of our DFT code's structure on free atoms' orbitals, made orthogonal by Löwdin's method, so counts and shares are approximate.", "States within 0.3 eV of the valence-band top: 89% Bi 6p, 2% In 5p and 8% in other orbitals. The highest filled state itself is 92% Bi 6p, 1% In 5p and 7% in other orbitals.", "States within 0.3 eV of the conduction-band bottom: 23% Bi 6p, 16% Bi 6s, 3% In 5s and 59% in other orbitals. The lowest empty state itself is 19% Bi 6s, 8% Bi 6p, 2% In 5s and 70% in other orbitals.", "The analysis covers only In 5s, In 5p, Bi 6s and Bi 6p, so any other shell, such as the s of Cs and K, counts among the other orbitals, however large its part."]}], "notes_on_the_results": {"notes": ["Part of In 5p lies far down, among the s bands, which pull its lower mark down to −10.1 eV, and can pull its centre too, which comes out at −3.04 eV, so neither is given as a value.", "The highest energy at which Cs 5p holds most of the states is −9.35 eV, and the next band begins 4.45 eV above that. The highest energy at which K 3p holds most of the states is −14.85 eV, and the next band begins 0.05 eV above that.", "The rest of the states lies in shells that aren't named, such as most elements' outer s, or in no orbital, as between the atoms. At the conduction-band bottom it is so large that the named shells are a poor description. Most metals' empty p shells aren't projected on, so their neighbours' counts and shares take in part of that weight."]}, "run_times": {"this_property": ["Our DFT code, r²SCAN+rVV10 single point with density of states (12 atoms, 5×5×5 k-mesh, 9×9×9 k-mesh for the density of states): 85 s on 16 vCPUs (Intel Xeon)."]}}